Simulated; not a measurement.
{"formula": "Y4AgBiS8", "space_group": "R3m", "property": "infrared spectrum", "method": {"name": "r²SCAN+rVV10, from the harmonic vibrations at Γ and the Born charges, with the response to a field in r²SCAN", "program": "dft", "known_error": "In our tests of r²SCAN on 200 measured infrared and Raman lines of 41 crystals, half of the frequencies were within 1.6% and nine in ten within 7%, soft ones worst, but no intensity was compared with a measurement."}, "notes": ["By symmetry, the optical modes are 10A1 + 13E, seen in both Raman and infrared spectra; and 3A2, seen in neither.", "Only a few kinds of bond are examined in naming a mode's motion, so it may also stretch others.", "The lines are at their harmonic, transverse frequencies. Stability away from Γ wasn't calculated. Intensities are areas, averaged over directions and for a mole of the formula as it's written. A relative one has the largest as 100, and is null where symmetry forbids the line. Brackets give the direction of the field that is absorbed. Only the main shares of the kinetic energy are given.", "r²SCAN can greatly overstate the polar distortion of a salt of Pb or Bi, and the frequencies and the static permittivity may then be well off.", "The values leave out spin–orbit coupling.", "The remaining notes are on the crystal's structure and ground state.", "r²SCAN+rVV10 puts Cu's and Ag's filled d levels too high, so such a compound's gap is typically 0.6 to 1.1 eV too narrow, and can close.", "With spin–orbit coupling a gap in r²SCAN+rVV10 is usually too narrow, so it needn't be nearer the real one than the gap without."], "values": {"infrared_active_lines": 23, "strongest_line_cm-1": 208, "its_intensity_km_per_mol": 1823, "total_intensity_km_per_mol": 6611, "highest_polar_longitudinal_frequency_cm-1": 352, "lines": [{"frequency_cm-1": 48, "symmetry": "E (⊥ c)", "relative_intensity": 0, "raman_active": true, "kinetic_energy": "Bi 46%, Y 35%, S 18%"}, {"frequency_cm-1": 57, "symmetry": "A2", "relative_intensity": null, "raman_active": false, "kinetic_energy": "Y 72%, S 28%"}, {"frequency_cm-1": 61, "symmetry": "E (⊥ c)", "relative_intensity": 2, "raman_active": true, "kinetic_energy": "Ag 79%"}, {"frequency_cm-1": 65, "symmetry": "A1 (∥ c)", "relative_intensity": 0, "raman_active": true, "kinetic_energy": "Ag 52%, Bi 34%"}, {"frequency_cm-1": 92, "symmetry": "A1 (∥ c)", "relative_intensity": 0, "raman_active": true, "kinetic_energy": "Y 44%, Ag 30%"}, {"frequency_cm-1": 94, "symmetry": "E (⊥ c)", "relative_intensity": 0, "raman_active": true, "kinetic_energy": "Y 70%, S 20%"}, {"frequency_cm-1": 100, "symmetry": "E (⊥ c)", "relative_intensity": 0, "raman_active": true, "kinetic_energy": "Y 71%, S 17%"}, {"frequency_cm-1": 149, "symmetry": "A1 (∥ c)", "relative_intensity": 48, "raman_active": true, "kinetic_energy": "S 66%, Bi 23%"}, {"frequency_cm-1": 163, "symmetry": "E (⊥ c)", "relative_intensity": 4, "raman_active": true, "kinetic_energy": "S 67%, Y 22%"}, {"frequency_cm-1": 174, "symmetry": "E (⊥ c)", "relative_intensity": 16, "raman_active": true, "kinetic_energy": "Y 58%, S 41%"}, {"frequency_cm-1": 177, "symmetry": "A1 (∥ c)", "relative_intensity": 11, "raman_active": true, "kinetic_energy": "Y 59%, S 35%"}, {"frequency_cm-1": 198, "symmetry": "E (⊥ c)", "relative_intensity": 37, "raman_active": true, "kinetic_energy": "S 92%", "motion": "stretches Y–S"}, {"frequency_cm-1": 200, "symmetry": "A2", "relative_intensity": null, "raman_active": false, "kinetic_energy": "S 99%", "motion": "stretches Y–S"}, {"frequency_cm-1": 208, "symmetry": "E (⊥ c)", "relative_intensity": 100, "raman_active": true, "kinetic_energy": "S 72%, Y 28%", "motion": "stretches Y–S"}, {"frequency_cm-1": 208, "symmetry": "A1 (∥ c)", "relative_intensity": 4, "raman_active": true, "kinetic_energy": "Y 82%"}, {"frequency_cm-1": 210, "symmetry": "E (⊥ c)", "relative_intensity": 0, "raman_active": true, "kinetic_energy": "S 97%"}, {"frequency_cm-1": 215, "symmetry": "A2", "relative_intensity": null, "raman_active": false, "kinetic_energy": "S 73%, Y 27%", "motion": "stretches Y–S"}, {"frequency_cm-1": 233, "symmetry": "E (⊥ c)", "relative_intensity": 0, "raman_active": true, "kinetic_energy": "S 84%, Y 16%", "motion": "stretches Y–S"}, {"frequency_cm-1": 247, "symmetry": "A1 (∥ c)", "relative_intensity": 7, "raman_active": true, "kinetic_energy": "S 91%"}, {"frequency_cm-1": 256, "symmetry": "E (⊥ c)", "relative_intensity": 4, "raman_active": true, "kinetic_energy": "S 91%", "motion": "stretches Y–S"}, {"frequency_cm-1": 281, "symmetry": "E (⊥ c)", "relative_intensity": 23, "raman_active": true, "kinetic_energy": "S 83%", "motion": "stretches Y–S and Ag–S"}, {"frequency_cm-1": 284, "symmetry": "A1 (∥ c)", "relative_intensity": 21, "raman_active": true, "kinetic_energy": "S 79%, Y 19%", "motion": "stretches Y–S and Ag–S"}, {"frequency_cm-1": 299, "symmetry": "A1 (∥ c)", "relative_intensity": 31, "raman_active": true, "kinetic_energy": "S 79%, Y 20%", "motion": "stretches Y–S"}, {"frequency_cm-1": 309, "symmetry": "E (⊥ c)", "relative_intensity": 51, "raman_active": true, "kinetic_energy": "S 82%, Y 18%", "motion": "stretches Y–S"}, {"frequency_cm-1": 311, "symmetry": "A1 (∥ c)", "relative_intensity": 0, "raman_active": true, "kinetic_energy": "S 88%", "motion": "stretches Y–S and Ag–S"}, {"frequency_cm-1": 347, "symmetry": "A1 (∥ c)", "relative_intensity": 1, "raman_active": true, "kinetic_energy": "S 99%", "motion": "stretches Y–S"}]}, "structure": {"cell": {"a": 7.982, "c": 19.795}, "sites": [["Ag", "3a", 0, 0, 0], ["Y", "3a", 0, 0, 0.2557], ["Y", "9b", 0.1708, 0.8292, 0.4626], ["Bi", "3a", 0, 0, 0.6383], ["S", "3a", 0, 0, 0.3885], ["S", "3a", 0, 0, 0.871], ["S", "9b", 0.1599, 0.8401, 0.7172], ["S", "9b", 0.1748, 0.8252, 0.2074]], "relaxed_in": "r²SCAN+rVV10", "starting_structure": "a calculated one from the Alexandria database"}, "ground_state": {"method": "r²SCAN+rVV10", "program": "dft", "energy_above_hull_meV_per_atom": 63, "magnetic_order": "none"}, "notes_on_the_results": {"notes": ["The Born charges, as means over directions and each element's atoms, are 1.24 for Ag, 3.58 for Y, 4.13 for Bi and −2.46 for S. A line's dipole needn't follow from the mean Born charges, since their principal values run from 2.68 to 4.79 for Y, from 3.51 to 5.36 for Bi and from −3.28 to −2.00 for S."]}, "run_times": {"this_property": ["r²SCAN+rVV10 finite-difference Γ-point phonons with their ground state (14 atoms, 50 k-points): 2.8 min on 16 vCPUs (Intel Xeon).", "r²SCAN DFPT permittivity and Born charges with their ground state (14 atoms, 50 k-points, further k-points of its own for the field's response): 22 s on 16 vCPUs (AMD EPYC).", "Together these used 51 vCPU-minutes."]}}